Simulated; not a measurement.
{"formula": "Cu2ZnSnTe3Se", "space_group": "Cm", "property": "orbital make-up of the electronic states", "method": {"name": "r²SCAN+rVV10, with Löwdin's projections of the states", "program": "our DFT code", "known_error": "In our tests on 61 crystals, our DFT code and VASP agreed within 0.05 eV on a centre and 1 point on a share nine times in ten, but another choice of orbitals often changes a share by 10 to 60% of itself, and typically moves a centre by 0.1 eV, or by 0.3 for an early metal's d and 0.7 for a metal's p."}, "notes": ["Our DFT code projects the states on free atoms' orbitals, made orthogonal by Löwdin's method, and our own script averages over energy, so counts and shares are approximate.", "A shell's centre is the mean energy of the middle 80% of its filled states, over all its element's atoms, and its marks are the means around their 10% and 90% points. Its count includes its share of the bonds, so a formally empty shell has one too.", "In our tests against measurement (in arXiv:1505.05245 and arXiv:2007.11150), r²SCAN put the d states of Zn and Cd 1.6 to 3.2 eV too high.", "Energies are from the Fermi level, and states are counted down to −12 eV, or −17 for Zn 3d, Sn 5s, Sn 5p, Te 5s, Te 5p and Se 4p. A shell may have gaps between its marks, so its centre is a mean and needn't be a level. Weight in a distant band can pull a mark far out, and the centre too.", "Densities of states are of both spins, and are converged to about 5%, except beside narrow peaks and in dips. Those at the Fermi level are averaged over about 0.1 eV, so beside a steep edge they take in its tail.", "The rest of the states lies in shells that aren't named, such as most elements' outer s, or in no orbital, as between the atoms. Most metals' empty p shells aren't projected on, so their neighbours' counts and shares take in part of that weight.", "These states are calculated without spin–orbit coupling, which would split Se 4p, Sn 5p and Te 5p.", "The remaining notes are on the crystal's structure and ground state.", "r²SCAN+rVV10 puts Cu's and Ag's filled d levels too high, so such a compound's gap is typically 0.6 to 1.1 eV too narrow, and can close."], "structure": {"cell": {"a": 8.444, "b": 8.486, "c": 7.312, "beta": 125.16}, "sites": [["Cu", "4b", 0, 0.2371, 0], ["Zn", "2a", 0.48, 0, 0.4782], ["Sn", "2a", 0.0043, 0, 0.483], ["Te", "2a", 0.5993, 0, 0.2122], ["Te", "4b", 0.1306, 0.2619, 0.7618], ["Se", "2a", 0.1218, 0, 0.2209]], "relaxed_in": "r²SCAN+rVV10", "starting_structure": "a calculated one from the Open Quantum Materials Database"}, "values": {"filled_shells": {"Cu 3d": {"electrons_per_atom": 9.8, "centre_eV": -2.35, "lower_mark_eV": -3.7, "upper_mark_eV": -1.2}, "Zn 3d": {"electrons_per_atom": 10.0, "centre_eV": -7.56, "lower_mark_eV": -7.7, "upper_mark_eV": -7.4}, "Sn 5s": {"electrons_per_atom": 1.4, "centre_eV": -8.43, "lower_mark_eV": -12.9, "upper_mark_eV": -4.7}, "Sn 5p": {"electrons_per_atom": 2.2, "centre_eV": null, "lower_mark_eV": null, "upper_mark_eV": -1.8}, "Te 5s": {"electrons_per_atom": 1.8, "centre_eV": -11.87, "lower_mark_eV": -12.5, "upper_mark_eV": -7.7}, "Te 5p": {"electrons_per_atom": 4.6, "centre_eV": -3.33, "lower_mark_eV": -5.9, "upper_mark_eV": -0.9}, "Se 4p": {"electrons_per_atom": 4.8, "centre_eV": -3.91, "lower_mark_eV": -6.2, "upper_mark_eV": -1.3}}, "states_at_the_fermi_level_per_eV_per_atom": 0.023, "mean_states_per_eV_per_atom_in_ranges_from_the_fermi_level": {"−1.5 to 0 eV": 0.56, "−0.3 to 0 eV": 0.12, "0 to 0.3 eV": 0.013, "0 to 1.5 eV": 0.17}, "shares_at_the_fermi_level_percent": {"Te 5p": 51, "Cu 3d": 28, "Se 4p": 12, "Sn 5s": 3, "Te 5s": 1, "Sn 5p": 1, "Zn 3d": 1, "the rest": 4}, "states_at_the_fermi_level_per_eV_per_atom_of_its_element": {"Cu 3d": 0.026, "Zn 3d": 0.001, "Sn 5s": 0.005, "Sn 5p": 0.002, "Te 5s": 0.001, "Te 5p": 0.031, "Se 4p": 0.021}}, "ground_state": {"method": "r²SCAN+rVV10", "program": "our DFT code", "energy_above_hull_meV_per_atom": 42, "magnetic_order": "none"}, "notes_on_the_results": {"notes": ["Part of Sn 5p lies far down, among the s bands, which pull its lower mark down to −12.2 eV, and can pull its centre too, which comes out at −5.00 eV, so neither is given as a value.", "Within 1.5 eV of the Fermi level the density of states, per eV and atom and averaged over about 0.1 eV, is highest (1.00) at the lower end of that range. Within 1.5 eV of the Fermi level it is lowest (0.007) at the upper end of that range."]}, "run_times": {"this_property": ["Our DFT code, r²SCAN+rVV10 single point with density of states (8 atoms, 294 k-points, 1,584-point k-mesh for the density of states): 62 s on 16 vCPUs (AMD EPYC)."]}}